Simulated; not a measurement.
{"material": "amorphous Al₆₃Zr₃₇ oxide", "family": "amorphous high-κ oxides", "design": {"base": "Al", "second": "Zr", "second_percent": 37, "third": null, "third_percent": 0, "fourth": null, "fourth_percent": 0, "nitrogen": 0}, "nominal_atomic_percent": {"Al": 23.46, "O": 62.76, "Zr": 13.78}, "method": "One cell of this glass, which learned potentials quenched from the melt and DFT then relaxed. One cell's values scatter about the glass's. Springs kept the hot anions from pairing. So fast a quench leaves more disorder than a real glass has, and the composition may really crystallise or unmix. VASP then calculated the cells in r²SCAN+rVV10 at one k-point, without spin. A cell counts as relaxed if no force is over 0.15 eV/Å. A learned potential proposes how the ions follow a strain or a field, and directions in which it slides are pinned. That can leave one cell's modulus a fifth too high. The moduli are Voigt's averages, an upper bound. Neighbours are counted within 1.32 times the cation's usual distance to its three nearest anions, and their means are over the cations. The mean bond length averages each kind of bond's median. The formation energy is from the elements' crystals and molecules, whose runs had their own cutoff and k-meshes, with no correction. The electrons' responses are plain r²SCAN's. The spectrum is of independent electrons on a finer mesh, with the empty bands raised by HSE06's shift. Tauc's line is fitted where α is 30,000 to 200,000 per cm, and no gap is given where it ends well below the cells' lowest transitions. The index is at 633 nm, from ε∞ in a finite field, with that spectrum's dispersion.", "check_against_measurements": {"summary": "Against measurements on dense films and bulk glasses of oxides and oxynitrides, this method's mean error, and its root-mean-square error in a change, were: density 1% low and 5% (45 cases); Young's modulus 18% low and 21% (29 cases); index 1% high and 3% (34 cases); dielectric constant κ 3% low and 37% (76 cases); Tauc gap 13% low and 23% (31 cases, and 1 with no value). Over amorphous materials of all sorts, they were 1% high and 2% for 50 bond lengths, and 1% high and 13% for 53 coordination numbers. No formation energy or thermal conductivity was compared.", "properties": {"density": {"bar": "met", "least_change_taken_as_resolved": "12%"}, "Young's modulus": {"bar": "missed, with an error in a change of 21% (23% among films), against a bar of 11% and 64% for predicting no change", "least_change_taken_as_resolved": "26%"}, "refractive index": {"bar": "missed, with an error in a change of 4.1% among films, against a bar of 3.5% and 19% for predicting no change", "least_change_taken_as_resolved": "7%"}, "dielectric constant κ": {"bar": "missed, with an error in a change of 37% (45% among films), against a bar of 15% and 90% for predicting no change", "least_change_taken_as_resolved": "57%"}, "Tauc gap": {"bar": "missed, with an error in a change of 23%, against a bar of 9% and 39% for predicting no change", "least_change_taken_as_resolved": "26%"}, "mean bond length": {"bar": "missed, with an error in a change of 2.7% among films, against a bar of 2% and 22% for predicting no change", "least_change_taken_as_resolved": "4%"}, "mean coordination number": {"bar": "missed, with an error in a change of 13% (15% among films), against a bar of 10% and 69% for predicting no change", "least_change_taken_as_resolved": "17%"}}}, "known_limit": "In the comparison with measurements, five of nine films with much La or Zr had a calculated κ of 1.6 to 1.8 times the measured one, though two of LaLuO₃ had a third too little. So a rise in κ that comes from adding either may not be real.", "atoms_in_the_cell": {"Al": 24, "O": 64, "Zr": 14}, "density_g_per_cm3": 4.203, "youngs_modulus_gpa": 152.946, "mean_coordination": 5.421, "mean_bond_length_angstrom": 1.967, "formation_energy_ev_per_atom": -3.391, "static_dielectric_constant": 13.9, "refractive_index": 1.903, "tauc_gap_ev": 5.532, "bulk_modulus_gpa": 131.347, "shear_modulus_gpa": 58.558, "electronic_dielectric_constant": 3.531, "hse06_gap_between_levels_at_gamma_ev": 5.557, "failures": [], "structure_from_the_learned_potential": {"cubic_cell_side_angstrom": 10.535, "positions_angstrom": {"Al": [[7.17, 9.576, 10.447], [8.08, 4.198, 3.386], [5.584, 7.975, 4.629], [8.922, 1.487, 9.519], [10.148, 0.143, 5.994], [8.319, 4.776, 0.325], [2.628, 1.323, 7.145], [5.213, 9.692, 6.925], [9.144, 1.366, 3.8], [3.448, 5.611, 0.405], [5.926, 5.321, 1.456], [9.669, 8.058, 6.774], [5.557, 7.782, 9.487], [3.414, 9.666, 4.904], [8.052, 7.671, 2.209], [2.654, 4.326, 8.233], [2.01, 8.368, 1.331], [7.909, 6.959, 8.386], [0.634, 10.301, 8.498], [5.993, 1.288, 9.071], [7.232, 5.886, 5.738], [7.914, 9.514, 4.61], [10.159, 5.431, 5.306], [3.154, 9.662, 9.397]], "O": [[1.136, 9.719, 2.585], [9.973, 1.561, 2.16], [0.361, 6.953, 6.011], [8.068, 5.23, 9.027], [9.216, 3.039, 10.293], [9.055, 4.268, 1.959], [0.547, 5.722, 3.862], [3.77, 1.993, 1.823], [8.158, 7.09, 6.597], [9.842, 9.671, 7.481], [2.906, 5.842, 5.227], [1.93, 8.785, 5.306], [2.168, 7.265, 2.708], [3.747, 0.161, 6.396], [10.15, 0.301, 9.913], [3.019, 9.672, 0.646], [8.191, 2.748, 4.335], [0.941, 0.838, 7.025], [8.851, 2.268, 7.914], [10.152, 4.293, 6.57], [7.475, 6.246, 1.366], [3.686, 3.732, 4.057], [5.535, 2.495, 5.28], [4.065, 5.318, 7.529], [6.043, 0.839, 2.638], [1.986, 4.69, 1.105], [2.585, 7.109, 0.067], [9.69, 7.312, 8.465], [1.441, 1.78, 0.89], [7.405, 0.726, 10.007], [1.747, 8.826, 8.561], [5.625, 9.026, 0.552], [3.271, 0.521, 3.771], [6.131, 2.835, 8.327], [4.261, 8.272, 6.023], [6.38, 4.18, 2.878], [1.298, 3.376, 9.107], [5.67, 6.205, 4.997], [4.573, 8.986, 8.573], [8.503, 5.444, 4.576], [6.674, 4.414, 6.559], [6.557, 4.164, 0.234], [7.139, 8.081, 3.641], [8.561, 10.361, 3.172], [4.235, 5.423, 1.998], [6.137, 6.645, 8.135], [1.686, 5.876, 8.161], [4.475, 8.898, 3.542], [1.199, 3.344, 3.084], [3.109, 3.022, 7.049], [4.683, 0.997, 10.136], [8.276, 8.964, 1.015], [9.713, 7.898, 2.646], [0.458, 8.478, 0.444], [3.75, 4.144, 9.76], [5.111, 6.282, 10.381], [6.413, 9.285, 5.61], [7.247, 8.425, 9.178], [10.177, 5.315, 10.374], [6.23, 0.525, 7.505], [8.411, 0.65, 5.59], [2.494, 0.743, 8.916], [0.235, 1.032, 4.539], [9.593, 8.979, 5.168]], "Zr": [[2.554, 7.167, 6.604], [1.604, 1.351, 3.002], [4.571, 4.431, 5.769], [9.923, 10.002, 1.531], [4.63, 10.222, 1.948], [5.206, 2.534, 3.254], [0.69, 6.968, 9.682], [7.217, 2.183, 6.452], [9.985, 4.019, 8.473], [0.27, 3.507, 1.171], [2.408, 5.098, 3.168], [5.857, 4.774, 8.859], [3.083, 2.222, 10.421], [0.623, 7.85, 3.952]]}}, "structure_relaxed_by_dft": {"cubic_cell_side_angstrom": 10.522, "positions_angstrom": {"Al": [[7.159, 9.566, 10.43], [8.068, 4.196, 3.389], [5.579, 7.967, 4.612], [8.901, 1.487, 9.512], [10.139, 0.137, 5.986], [8.311, 4.77, 0.327], [2.621, 1.322, 7.134], [5.212, 9.672, 6.916], [9.132, 1.365, 3.801], [3.441, 5.603, 0.409], [5.92, 5.316, 1.459], [9.658, 8.045, 6.768], [5.549, 7.769, 9.479], [3.414, 9.659, 4.896], [8.048, 7.66, 2.198], [2.646, 4.322, 8.226], [2.006, 8.364, 1.333], [7.896, 6.944, 8.377], [0.637, 10.292, 8.49], [5.971, 1.29, 9.053], [7.223, 5.88, 5.725], [7.908, 9.498, 4.603], [10.155, 5.42, 5.298], [3.151, 9.646, 9.383]], "O": [[1.144, 9.702, 2.583], [9.955, 1.575, 2.162], [0.367, 6.942, 6.008], [8.056, 5.209, 9.004], [9.199, 3.036, 10.284], [9.039, 4.263, 1.962], [0.549, 5.719, 3.854], [3.767, 1.987, 1.812], [8.143, 7.084, 6.587], [9.836, 9.652, 7.476], [2.904, 5.837, 5.232], [1.927, 8.786, 5.308], [2.174, 7.261, 2.703], [3.747, 0.166, 6.393], [10.135, 0.308, 9.902], [3.01, 9.666, 0.642], [8.184, 2.749, 4.339], [0.937, 0.838, 7.01], [8.833, 2.27, 7.909], [10.168, 4.282, 6.558], [7.47, 6.242, 1.349], [3.677, 3.719, 4.059], [5.526, 2.48, 5.272], [4.068, 5.299, 7.534], [6.044, 0.839, 2.62], [1.989, 4.685, 1.102], [2.587, 7.108, 0.067], [9.677, 7.287, 8.452], [1.429, 1.768, 0.892], [7.383, 0.728, 9.988], [1.748, 8.807, 8.54], [5.613, 9.01, 0.544], [3.286, 0.532, 3.767], [6.106, 2.831, 8.301], [4.258, 8.266, 6.005], [6.372, 4.183, 2.887], [1.293, 3.374, 9.102], [5.662, 6.204, 4.99], [4.561, 8.965, 8.556], [8.5, 5.439, 4.574], [6.671, 4.409, 6.538], [6.553, 4.15, 0.243], [7.135, 8.066, 3.629], [8.562, 10.344, 3.167], [4.234, 5.409, 2.002], [6.124, 6.634, 8.123], [1.689, 5.871, 8.155], [4.463, 8.884, 3.526], [1.202, 3.345, 3.081], [3.093, 3.02, 7.038], [4.659, 0.985, 10.111], [8.266, 8.96, 1.013], [9.707, 7.882, 2.637], [0.454, 8.474, 0.443], [3.742, 4.136, 9.753], [5.105, 6.268, 10.373], [6.405, 9.281, 5.594], [7.243, 8.409, 9.169], [10.157, 5.309, 10.369], [6.228, 0.514, 7.497], [8.407, 0.643, 5.577], [2.468, 0.731, 8.905], [0.241, 1.023, 4.53], [9.585, 8.962, 5.161]], "Zr": [[2.545, 7.172, 6.61], [1.606, 1.356, 3.001], [4.561, 4.426, 5.766], [9.912, 9.999, 1.527], [4.618, 10.215, 1.941], [5.196, 2.529, 3.248], [0.691, 6.959, 9.68], [7.198, 2.178, 6.434], [9.959, 4.016, 8.46], [0.268, 3.506, 1.174], [2.41, 5.096, 3.176], [5.842, 4.768, 8.855], [3.061, 2.221, 10.407], [0.626, 7.845, 3.946]]}}, "run_times": ["melt and quench on the learned potential PET-MAD-S 1.6 (with VASP's single points, to correct its pressure), 6 runs (102 atoms): 6,225 to 6,914 s each on 4 vCPUs (AMD EPYC).", "r²SCAN+rVV10 relaxation in VASP, 6 runs (102 atoms): 199 to 813 s each on 16 vCPUs (AMD EPYC, Intel Xeon).", "r²SCAN response to a field in VASP, 4 runs (102 atoms): 607 to 1,801 s each on 16 vCPUs (AMD EPYC, Intel Xeon).", "r²SCAN+rVV10 force constants in VASP, 4 runs (102 atoms): 371 to 607 s each on 16 vCPUs (AMD EPYC, Intel Xeon).", "r²SCAN+rVV10 elastic constants in VASP, with no result: 715 s on 16 vCPUs (Intel Xeon).", "HSE06 levels in VASP, 4 runs (102 atoms): 161 to 256 s each on 16 vCPUs (AMD EPYC, Intel Xeon).", "r²SCAN optical spectrum in VASP, 4 runs (102 atoms): 464 to 731 s each on 16 vCPUs (AMD EPYC).", "r²SCAN+rVV10 elastic constants in VASP, 5 runs (102 atoms): 540 to 772 s each on 16 vCPUs (AMD EPYC, Intel Xeon)."]}